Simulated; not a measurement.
{"formula": "MgAl2SiN4", "space_group": "I-42m", "property": "point defect", "of": {"defect": "Al vacancy"}, "method": {"name": "HSE06 supercell at one k-point, with the atoms held where r²SCAN left them after a search in PBEsol, and corrected for its size", "program": "VASP 6.6.1, with our DFT code for the band gap and the permittivities, and pydefect 0.10.1 for the correction", "known_error": "This sort of defect wasn't checked systematically, but donors' levels deeper than 0.1 eV were 0.3 eV from measured ones on average, and anion vacancies' 0.5 eV; it binds localised holes less deeply than our study in r²SCAN, by up to 2 eV in the widest gaps."}, "notes": ["Charges from +3 to −3 were calculated, in a supercell of 80 atoms whose images lie 9.5 Å apart. There, at one mean-value k-point, away from Γ, VASP relaxed 34 defect structures with PBEsol, and then, with r²SCAN, the best at each charge that the defect held. A relaxation stops, often at its first step in the second functional, once it is predicted to gain under 4 meV more in the first or 8 meV in the second, and that gain is counted. One that runs out of steps may have up to 50 meV left. The size correction (after Kumagai and Oba) uses a static permittivity of 7.8 to 8.6 by axis.", "At a charge of −1 or above, the vacancy's holes can bond the anions around it in many ways. So further starting structures brought those anions together, or moved one towards the empty site. The most promising new structures, if any, were also relaxed in r²SCAN, and count where it finds them clearly lower. A still lower one isn't ruled out.", "The remaining notes are on the crystal's structure and ground state.", "The gap in r²SCAN is typically 20 to 30% too narrow, by our tests."], "caution": "Some of these results are doubtful; see the notes after them.", "structure": {"cell": {"a": 4.466, "c": 8.417}, "sites": [["Mg", "2a", 0, 0, 0], ["Al", "4d", 0, 0.5, 0.25], ["Si", "2b", 0, 0, 0.5], ["N", "8i", 0.2211, 0.2211, 0.3737]], "relaxed_in": "r²SCAN", "starting_structure": "a calculated one from the Alexandria database"}, "values": {"host_band_gap_eV": 4.48, "stable_charges": null, "transition_levels": [{"charges": "+3/+2", "above_valence_band_eV": null, "below_conduction_band_eV": null}, {"charges": "+2/-2", "above_valence_band_eV": null, "below_conduction_band_eV": null}, {"charges": "-2/-3", "above_valence_band_eV": 3.06, "below_conduction_band_eV": 1.42}]}, "ground_state": {"method": "r²SCAN", "program": "our DFT code", "energy_above_hull_meV_per_atom": 43, "magnetic_order": "none"}, "notes_on_the_results": {"notes": ["VASP then ran HSE06 on five of the defect's structures and on the perfect cell, with the atoms held. Those are the states that were stable in r²SCAN or might become so, and the hybrid hasn't tested any other charge. The valence-band top is the perfect cell's highest level, moved by r²SCAN's step from its k-point to the true top, and the gap of 4.5 eV is HSE06's by our DFT code.", "As the Fermi level rises through the gap, the defect's charge seems to go from +3 to +2, then −2, then −3. (+3/+2) isn't settled, and came out 1.31 eV above the valence-band top and 3.17 eV below the conduction-band bottom. (+2/−2) isn't settled: at a charge of +1, a further electron may well be held like the one before it, but this method can't show by how much. The charge of +2 may not be stable at all, since the state at a charge of −1 may lie lower. The charge of −2 may not be stable at all, since the state at a charge of +1 may lie lower. (−2/−3) lies 3.06 eV above the valence-band top and 1.42 eV below the conduction-band bottom.", "Counting from the valence-band top, the study from r²SCAN's energies, in the same gap, has (+3/+2) at 1.30 eV; (+2/−2) unsettled at 1.39 eV; (−2/−3) at 3.40 eV. That study's energy at a charge of −2 isn't plain r²SCAN's, whose self-interaction tends to spread a carrier. The trapped hole's energy is taken from its orbital, as calculated in the same structure without that carrier. Not all of that study's levels are settled.", "At a charge of −3, its 4 nearest N (at first 1.90 Å away) move about 0.25 Å outwards. At a charge of −2, with one unpaired electron and 74% of the atoms' spin on one N, its 4 nearest N (at first 1.90 Å away) move about 0.25 Å outwards. At a charge of +2, with one unpaired electron and 53% of the atoms' spin on one Si and three N, one N atom nearby moves 2.1 Å, into the empty site, and then has 3 N at 1.53 to 1.64 Å. At a charge of +3, one N atom nearby moves 2.1 Å, into the empty site, and then has 3 N at 1.53 to 1.62 Å.", "With self-interaction taken out, the study in r²SCAN traps a hole 3.40 eV from the valence-band top, at a charge of −2. Methods can differ by half an eV or more on such a carrier, even on one structure.", "These further numbers aren't settled. By HSE06's own states, at +3, +2, −2 and −3, (+2/−2) lies 1.45 eV above the valence-band top.", "At a charge of +2 and +3 it has in effect become N on Al's site beside a vacancy of N. No barrier to that change was calculated, so a plain vacancy may persist, with other levels. Only the nearest neighbours are listed, so longer bonds may be left out.", "The study in r²SCAN has these doubts, which the hybrid hasn't tested. With the Fermi level at the valence-band top, Si on Al's site and a distant vacancy of Si together cost 3.3 eV less, so there this vacancy may turn into such a pair. With the Fermi level at the conduction-band bottom, Mg on Al's site and a distant vacancy of Mg together cost 2.0 eV less, so there this vacancy may turn into such a pair.", "HSE06 often makes so wide a gap too narrow, by a few tenths of an eV or, in the widest, by over 2 eV, so levels may lie further from one edge or both than is given, and one just inside the true gap may be missed."]}, "run_times": {"this_property": ["Our DFT code, r²SCAN single point (8 atoms, 5×5×5 k-mesh): 6 s on 4 vCPUs (AMD EPYC).", "Our DFT code, HSE06 single point with band energies (8 atoms, 75 k-points, bands at 4 k-points): 20 s on 16 vCPUs (AMD EPYC).", "Our DFT code, r²SCAN single point with band energies (8 atoms, 245 k-points, bands at 4 k-points): 7 s on 4 vCPUs (AMD EPYC).", "Our DFT code, r²SCAN DFPT Γ-point phonons, permittivity and Born charges with their ground state (8 atoms, 5×5×5 k-mesh, further k-points of its own for the field's response): 16 s on 4 vCPUs (Intel Xeon 6975P-C).", "pydefect, finite-size charge corrections, 51 runs: 2 to 4 s each on 4 vCPUs (AMD EPYC), summing to 2.1 min.", "Its runs, timed or not, include those on the perfect crystal, and the semilocal search for the defect's structures."]}}